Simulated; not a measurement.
{"series": "Core levels of the products of the adsorption of the disubstituted silanes, SiH2X2, on bare α-Al₂O₃(0001)", "what_changes": "the group X", "about": "These values are gathered from the members' own records, and the series may have further members that aren't given here. A pair of members is compared in the methods that have both. The methods disagree on it if two put it in opposite orders, each by more than any stated margin, and it's otherwise too close to tell if one is within that margin. Signs are counted likewise. A percentage is null where the mean size is within the margin. Agreement between methods doesn't show that they're right.", "quantities": [{"quantity": "Si 2p3/2 binding energy from the clean face's vacuum level, in eV", "methods_and_checks": ["Plane-wave PAW DFT in VASP 6.6.1, as the difference of total energies with and without a core hole, corrected on a surface for the hole's periodic images. Each functional takes the same structure, which r²SCAN+rVV10 in our DFT code relaxed, mostly from a learned potential's proposal. Each element's binding energies are tied to one measured line, so the functionals' agreement on their size shows little, and it's their changes between members that test them. The runs have a frozen core, and on our test molecules r²SCAN's 2p shifts of Al, Si, P and S were on average 6 to 7% larger than all-electron PySCF's, by up to 0.6 eV, and some metals' were off by as large a share or more. A small shift whose initial- and final-state parts nearly cancel can be off by a larger one. A member with unlike atoms of an element gives the sort that its note names. Unless the quantity names an element, that atom can be of another element from one member to the next, as the one that binds comes first. Outside metals each face has its own zero, its vacuum level, so a change of binding energy between faces includes that of their potentials, and spectra wouldn't show it as it stands. Members can differ in their site and coverage, and their own records have the known errors."], "members": [{"member": "SiH2Cl2", "note": "2p3/2 of Si in SiH2, bonded to 2 H, and to 3 O of the surface; its sort is unchecked against measurements", "r²SCAN": 106.58, "HSE06": 106.61, "PBEsol": 106.43}, {"member": "SiH2I2", "note": "2p3/2 of Si in SiH, bonded to H, and to 3 O of the surface; its sort is unchecked against measurements", "r²SCAN": 106.66, "HSE06": 106.67, "PBEsol": 106.53}], "agreement": {"margin": 0.1, "all methods": {"on_each_member's_sign": {"agree": 2, "disagree": 0}, "on_each_pair's_order": {"agree": 0, "disagree": 0, "too_close_to_tell": 1}}, "HSE06 against r²SCAN": {"on_each_member's_sign": {"agree": 2, "disagree": 0}, "on_each_pair's_order": {"agree": 0, "disagree": 0, "too_close_to_tell": 1}, "mean_difference": 0.02, "mean_absolute_difference_as_percent_of_the_mean_size": 0.0, "mean_absolute_difference_in_changes_between_members_as_percent_of_their_mean_size": null}, "PBEsol against r²SCAN": {"on_each_member's_sign": {"agree": 2, "disagree": 0}, "on_each_pair's_order": {"agree": 0, "disagree": 0, "too_close_to_tell": 1}, "mean_difference": -0.14, "mean_absolute_difference_as_percent_of_the_mean_size": 0.1, "mean_absolute_difference_in_changes_between_members_as_percent_of_their_mean_size": null}}}, {"quantity": "shift of the named atom's line from the free molecule's, in eV", "methods_and_checks": ["Plane-wave PAW DFT in VASP 6.6.1, as the difference of total energies with and without a core hole, corrected on a surface for the hole's periodic images. Each functional takes the same structure, which r²SCAN+rVV10 in our DFT code relaxed, mostly from a learned potential's proposal. Each element's binding energies are tied to one measured line, so the functionals' agreement on their size shows little, and it's their changes between members that test them. The runs have a frozen core, and on our test molecules r²SCAN's 2p shifts of Al, Si, P and S were on average 6 to 7% larger than all-electron PySCF's, by up to 0.6 eV, and some metals' were off by as large a share or more. A small shift whose initial- and final-state parts nearly cancel can be off by a larger one. A member with unlike atoms of an element gives the sort that its note names. Unless the quantity names an element, that atom can be of another element from one member to the next, as the one that binds comes first. Outside metals each face has its own zero, its vacuum level, so a change of binding energy between faces includes that of their potentials, and spectra wouldn't show it as it stands. Members can differ in their site and coverage, and their own records have the known errors."], "members": [{"member": "SiH2Cl2", "note": "2p3/2 of Si in SiH2, bonded to 2 H, and to 3 O of the surface; counted from free SiH2Cl2's Si bonded to 2 H and 2 Cl; its sort is unchecked against measurements", "r²SCAN": -2.27, "HSE06": -2.27, "PBEsol": -2.3}, {"member": "SiH2I2", "note": "2p3/2 of Si in SiH, bonded to H, and to 3 O of the surface; counted from free SiH2I2's Si bonded to 2 H and 2 I; its sort is unchecked against measurements", "r²SCAN": -1.37, "HSE06": -1.41, "PBEsol": -1.44}], "agreement": {"margin": 0.1, "all methods": {"on_each_member's_sign": {"agree": 2, "disagree": 0}, "on_each_pair's_order": {"agree": 1, "disagree": 0}}, "HSE06 against r²SCAN": {"on_each_member's_sign": {"agree": 2, "disagree": 0}, "on_each_pair's_order": {"agree": 1, "disagree": 0}, "mean_difference": -0.02, "mean_absolute_difference_as_percent_of_the_mean_size": 1.1, "mean_absolute_difference_in_changes_between_members_as_percent_of_their_mean_size": 4.4}, "PBEsol against r²SCAN": {"on_each_member's_sign": {"agree": 2, "disagree": 0}, "on_each_pair's_order": {"agree": 1, "disagree": 0}, "mean_difference": -0.05, "mean_absolute_difference_as_percent_of_the_mean_size": 2.7, "mean_absolute_difference_in_changes_between_members_as_percent_of_their_mean_size": 4.4}}}, {"quantity": "shift from the substrate's own line, of a surface atom that the species has changed, in eV", "methods_and_checks": ["Plane-wave PAW DFT in VASP 6.6.1, as the difference of total energies with and without a core hole, corrected on a surface for the hole's periodic images. Each functional takes the same structure, which r²SCAN+rVV10 in our DFT code relaxed, mostly from a learned potential's proposal. Each element's binding energies are tied to one measured line, so the functionals' agreement on their size shows little, and it's their changes between members that test them. The runs have a frozen core, and on our test molecules r²SCAN's 2p shifts of Al, Si, P and S were on average 6 to 7% larger than all-electron PySCF's, by up to 0.6 eV, and some metals' were off by as large a share or more. A small shift whose initial- and final-state parts nearly cancel can be off by a larger one. A member with unlike atoms of an element gives the sort that its note names. Unless the quantity names an element, that atom can be of another element from one member to the next, as the one that binds comes first. Outside metals each face has its own zero, its vacuum level, so a change of binding energy between faces includes that of their potentials, and spectra wouldn't show it as it stands. Members can differ in their site and coverage, and their own records have the known errors."], "members": [{"member": "SiH2Cl2", "note": "1s of surface O bonded to 2 Al, and to Si of the species; its sort is unchecked against measurements", "r²SCAN": 1.24, "HSE06": 1.24, "PBEsol": 1.17}, {"member": "SiH2I2", "note": "1s of surface O bonded to 2 Al, and to Si of the species; its sort is unchecked against measurements", "r²SCAN": 1.21, "HSE06": 1.23, "PBEsol": 1.13}], "agreement": {"margin": 0.1, "all methods": {"on_each_member's_sign": {"agree": 2, "disagree": 0}, "on_each_pair's_order": {"agree": 0, "disagree": 0, "too_close_to_tell": 1}}, "HSE06 against r²SCAN": {"on_each_member's_sign": {"agree": 2, "disagree": 0}, "on_each_pair's_order": {"agree": 0, "disagree": 0, "too_close_to_tell": 1}, "mean_difference": 0.01, "mean_absolute_difference_as_percent_of_the_mean_size": 0.8, "mean_absolute_difference_in_changes_between_members_as_percent_of_their_mean_size": null}, "PBEsol against r²SCAN": {"on_each_member's_sign": {"agree": 2, "disagree": 0}, "on_each_pair's_order": {"agree": 0, "disagree": 0, "too_close_to_tell": 1}, "mean_difference": -0.075, "mean_absolute_difference_as_percent_of_the_mean_size": 6.1, "mean_absolute_difference_in_changes_between_members_as_percent_of_their_mean_size": null}}}]}